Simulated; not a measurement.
{"formula": "Mg2Pt9Sb", "space_group": "P4/mmm", "property": "relaxed structure and formation energy", "method": {"name": "r²SCAN", "program": "our DFT code", "known_error": "On alloys and other crystals with few anions or none in our tests, it missed measured formation enthalpies by 0.05 eV per atom and volumes by 1.5% on average. Its competing phases and elements may have used any of our builds. Put on one zero, their energies agreed within 0.13 meV per atom in nine of ten, but about one magnetic run in fifty ended in another state."}, "notes": ["A learned potential took the relaxation's first steps, and DFT finished it. No distortion of lower symmetry was looked for, except any that an order of spins or orbitals brings, so the crystal may be unstable against one.", "The values with spin–orbit coupling rest on a further run, with no atom moved. All the others leave it out. In our tests on six compounds, our DFT code and VASP differed by 0.01 eV per atom on average in the coupling's effect on the formation energy.", "The hull is built from a list of measured and predicted phases of these elements, in the same method. Most of those were relaxed by a learned potential and then loosely by DFT, which in a few left the potential's cell as it was.", "In our tests the cohesive energies of 22 transition metals missed by 0.4 eV per atom on average, and a compound carries its elements' errors in proportion.", "The states at the Fermi level are averaged over about 0.1 eV.", "A label such as Pt1 counts that element's sites, in the structure's order.", "The formation energy is relative to hcp Mg, fcc Pt and rhombohedral Sb.", "Our list of phases has no other structure of this formula, so none was compared."], "values": {"formation_energy_eV_per_atom": -0.502, "energy_above_hull_meV_per_atom": 24, "cohesive_energy_eV_per_atom": 5.26, "band_gap_eV": 0.0, "states_at_fermi_level_per_eV_per_atom": 0.64, "unenhanced_sommerfeld_coefficient_mJ_per_K2_per_mol_of_atoms": 1.5, "density_g_per_cm3": 17.08, "volume_Å3_per_atom": 15.61, "magnetic_order": "none", "formation_energy_with_spin_orbit_eV_per_atom": -0.469, "band_gap_with_spin_orbit_eV": 0.0, "states_at_fermi_level_with_spin_orbit_per_eV_per_atom": 0.64, "dimensions_of_bonding": 3, "is_polar": false, "nearest_neighbours_Å": {"Mg–Pt": 2.76, "Pt–Pt": 2.77, "Pt–Sb": 2.79}, "neighbours": {"Mg": "12 Pt (4 at 2.76 and 8 at 2.79 Å) [cuboctahedron]", "Pt1": "4 Sb at 2.79 Å and 8 Pt at 2.88 Å [cuboctahedron]", "Pt2": "4 Mg at 2.76 Å and 8 Pt (4 at 2.78 and 4 at 2.79 Å) [cuboctahedron]", "Pt3": "8 Pt (4 at 2.77 and 4 at 2.78 Å) and 4 Mg at 2.79 Å [cuboctahedron]", "Pt4": "8 Pt (2 at 2.77, 4 at 2.79 and 2 at 2.88 Å), 2 Mg at 2.79 Å and 2 Sb at 2.88 Å [cuboctahedron]", "Sb": "12 Pt (4 at 2.79 and 8 at 2.88 Å) [cuboctahedron]"}, "shortest_distances_of_other_pairs_Å": {"Mg–Mg": 3.85, "Sb–Sb": 3.95}, "lowest_mixture_of_other_formulas": [{"formula": "MgPt5Sb", "space_group": "P4/mmm", "share_of_atoms": 0.583, "formation_energy_eV_per_atom": -0.535, "structure_is_by_analogy": true}, {"formula": "MgPt3", "space_group": "Pm-3m", "share_of_atoms": 0.25, "formation_energy_eV_per_atom": -0.625, "structure_is_from": "the Materials Project"}, {"formula": "MgPt7", "space_group": "Fm-3m", "share_of_atoms": 0.167, "formation_energy_eV_per_atom": -0.348, "structure_is_from": "the Materials Project"}], "energy_above_that_mixture_meV_per_atom": 24}, "structure": {"cell": {"a": 3.951, "c": 11.998}, "sites": [["Mg", "2g", 0, 0, 0.3396], ["Pt", "1c", 0.5, 0.5, 0], ["Pt", "2e", 0, 0.5, 0.5], ["Pt", "2h", 0.5, 0.5, 0.3373], ["Pt", "4i", 0, 0.5, 0.1749], ["Sb", "1a", 0, 0, 0]], "relaxed_in": "r²SCAN", "before_relaxation": {"source": "a calculated one from the Alexandria database", "space_group": "P4/mmm", "cell": {"a": 3.991, "c": 12.06}, "sites": [["Mg", "2g", 0, 0, 0.3397], ["Pt", "1c", 0.5, 0.5, 0], ["Pt", "2e", 0, 0.5, 0.5], ["Pt", "2h", 0.5, 0.5, 0.3372], ["Pt", "4i", 0, 0.5, 0.1749], ["Sb", "1a", 0, 0, 0]]}}, "notes_on_the_results": {"notes": ["The relaxed crystal is itself among the listed phases, one from Alexandria.", "No lower state came from starting with parallel or opposed spins."]}, "run_times": {"relaxation_and_ground_state": ["The learned potential PET-MAD, first guess at the structure, which DFT may not use (12 atoms): 11 s on 4 vCPUs (AMD EPYC).", "Our DFT code, r²SCAN single point, 9 runs (12 atoms): from 11 s (50 k-points, spin-polarised) to 21 s (243 k-points, spin-polarised, light settings) on 4 vCPUs (AMD EPYC), summing to 2.5 min.", "Our DFT code, r²SCAN single point, 4 runs (spin-polarised, light settings): from 12 s (12 atoms, 243 k-points) to 26 s (24 atoms, 100 k-points) on 16 vCPUs (AMD EPYC), summing to 72 s.", "Our DFT code, r²SCAN relaxation (12 atoms, 196 k-points, 6 steps): 9 s on 16 vCPUs (AMD EPYC).", "Our DFT code, r²SCAN single point with band energies (12 atoms, 256 k-points, bands at 126 k-points): 13 s on 16 vCPUs (AMD EPYC).", "Our DFT code, r²SCAN single point with density of states (12 atoms, 128 k-points, 1,024-point k-mesh for the density of states): 13 s on 16 vCPUs (AMD EPYC).", "Our DFT code, r²SCAN+SOC single point with density of states (12 atoms, 128 k-points, 1,024-point k-mesh for the density of states): 33 s on 16 vCPUs (AMD EPYC).", "Together these used 48 vCPU-minutes."]}}